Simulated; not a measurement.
{"step": "CHCHCHCCCHO* + O* → CCHCHCCCHO* + OH*", "face": "Rh(211)", "about": "Part of a network of reactions for the thermal atomic layer deposition of Rh on itself. The slab was cut from the crystal at rev-vdW-DF2's lattice (a = 3.811 Å), and is 8.4 Å thick, with its lowest 50% of atoms held. It has (111) terraces three atoms wide, between (100) steps. In rev-vdW-DF2's tests of this slab with Cl, CO and an adatom, a finer k-mesh than the energies' moved an energy of adsorption by up to 0.02 eV (1.3%), a wider cell (where the site was the same) by 0.006 eV (0.4%), and more held layers by 0.03 eV (1.7%), where the percentages are of those energies' mean size. The clean slab has no moment in rev-vdW-DF2, but r²SCAN+rVV10 has a magnetic state that is 2 meV an atom lower, which isn't used.", "method": "Plane-wave PAW DFT in our DFT code. rev-vdW-DF2 made the structures and vibrations, from starts that learned potentials proposed, and r²SCAN+rVV10, optB88-vdW and RPBE are single points on those structures. optB88-vdW is close kin to rev-vdW-DF2, so their agreement shows little, and RPBE has no dispersion, so it binds large fragments too weakly. A star marks what is adsorbed. Each fragment is alone in its cell on a clean face, where a film that grows is crowded and rough. Energies are electronic, with no zero-point energy unless they say so. The slab is Rh72, with its lowest 36 atoms held, in a cell of 1.07 nm² by 25 Å, with a dipole correction. Its k-mesh is 2×2 shifted for structures and 3×3 for energies, which are extrapolated from a Gaussian smearing of 0.2 eV. Each energy had a search for lower electronic states. rev-vdW-DF2's also tested for a magnet, and the other methods have spin only where it found one. Wavenumbers are with the slab held still, so by the reduced mass the stretch of a bond to one of its atoms is too low, by up to about half where that atom is much the lighter. Reactants and products are each at their lowest found, and apart, from runs that aren't among those timed here. Atoms count as bonded within 1.22 times the sum of their covalent radii plus 0.1 Å, and hollows of different stacking aren't told apart.", "search": "The learned potential PET-MAD began 18 scans and 40 guesses with the bonds half made, and refined the lowest, which it also tried at 24 other places. Another learned potential climbed from 32 copies of the lowest tops. DFT tried 3 of the lowest paths, and a lower one may exist. Moves between sites and conformers are taken to be faster than the step. One calculator jumped between all these structures, which is the likely cause of any warning on its trajectory's energy.", "known_errors": ["Against 15 barriers of small molecules on Ru, Rh, Ir and NiAl, derived from measurements (three are those of functionals that match molecular beams, one of them RPBE), the mean absolute error was 0.41 eV (46% of the mean size) in rev-vdW-DF2, 0.50 (55%) in r²SCAN+rVV10, 0.35 (39%) in optB88-vdW and 0.16 (18%) in RPBE. On average rev-vdW-DF2 put the 7 from the gas 0.56 eV (77%) too low, the 5 splittings on the surface 0.29 eV (31%) too low and the 3 recombinations 0.28 eV (22%) too high. In rev-vdW-DF2, 29 differences between them of over 0.2 eV (0.87 on average) were 58% off, and 86% had the right sign. So rev-vdW-DF2 missed our pass mark (0.2 eV and 25%, with differences under 50% off and 85% right in sign). RPBE met it. Trends between faces are barely tested. No measured case had a halogen, a precursor or a large ligand, or was on Mo or a silicide.", "A random 162 steps were searched again on PET-MAD alone, about three times as hard and from another seed. In rev-vdW-DF2 its top was over 0.1 eV lower (about 14% of a typical barrier) in 24, and that much higher in 11. Only 10 of the lower ones were converged saddles that lead to the products, and those were at most 0.5 eV lower.", "As a test of the program alone, VASP made r²SCAN+rVV10 single points on the same structures for 1099 steps of smaller fragments without spin. Its barriers differed from our DFT code's by a mean 0.004 eV (0.6% of their mean size), and by at most 0.03."], "outcome": "The top is a saddle that was converged on DFT's forces, with a negative curvature along its mode. DFT relaxations from its two sides gave the structures before and after it. Those could stop at 0.05 eV/Å, so either may be a shelf and no true minimum.", "top_above_the_reactants_eV": {"rev-vdW-DF2": 1.22, "r²SCAN+rVV10": 1.24, "optB88-vdW": 1.24, "RPBE": 1.45, "range": "0.23 eV, 18% of their mean size (0.02 eV without RPBE)"}, "reaction_energy_eV": {"rev-vdW-DF2": -0.52, "r²SCAN+rVV10": -0.62, "optB88-vdW": -0.46, "RPBE": -0.53, "range": "0.16 eV, 30% of their mean size (0.16 eV without RPBE)", "signs": "agree"}, "rates": {"about": "By transition-state theory, at kT/h over the highest in free energy of the top and the two sides, with no tunnelling, diffusion or count of equivalent paths. Where two fragments meet, a constant is per site, and is to be multiplied by both coverages. The adsorbate's atoms vibrate harmonically on a rigid slab, with imaginary modes and those under 50 cm⁻¹ raised to that, which understates the entropy of what is loosely bound.", "°C": [200, 300, 400], "forward": {"rev-vdW-DF2_zero_point_change_to_the_top_eV": -0.12, "rev-vdW-DF2_prefactor_over_the_top_at_300_°C_per_s": "3.4e+12", "log10_rate_constant_per_s": {"rev-vdW-DF2": [0.8, 2.9, 4.3], "r²SCAN+rVV10": [0.6, 2.7, 4.2], "optB88-vdW": [0.5, 2.7, 4.2], "RPBE": [-1.7, 0.8, 2.6], "range": [2.5, 2.1, 1.7], "range_without_RPBE": [0.3, 0.2, 0.1]}}, "backward": {"rev-vdW-DF2_zero_point_change_to_the_top_eV": -0.14, "rev-vdW-DF2_prefactor_over_the_top_at_300_°C_per_s": "2.5e+12", "log10_rate_constant_per_s": {"rev-vdW-DF2": [-4.6, -1.7, 0.4], "r²SCAN+rVV10": [-5.9, -2.7, -0.4], "optB88-vdW": [-4.3, -1.4, 0.7], "RPBE": [-7.1, -3.7, -1.3], "range": [2.8, 2.3, 2.0], "range_without_RPBE": [1.6, 1.3, 1.1]}}}, "in_rev-vdW-DF2": {"apart": {"CHCHCHCCCHO*": "C to 2 Rh (×3); C to 1 Rh (×2); O to 1 Rh", "O*": "O to 2 Rh", "CCHCHCCCHO*": "C to 3 Rh; C to 1 Rh (×2); C to 2 Rh (×2); O to 1 Rh", "OH*": "O to 2 Rh"}, "along_the_path": {"before": {"eV_against_the_top_on_the_structures_mesh": -0.54, "parting_C1–H2_Å": 1.1, "forming_H2–O12_Å": 2.19, "bonded": "C to 2 Rh (×3); C to 1 Rh (×2); O to 1 Rh; O to 2 Rh"}, "top": {"eV_against_the_top_on_the_structures_mesh": 0.0, "parting_C1–H2_Å": 1.36, "forming_H2–O12_Å": 1.26, "bonded": "C to 2 Rh (×3); C to 1 Rh (×2); O to 1 Rh; O to 2 Rh"}, "after": {"eV_against_the_top_on_the_structures_mesh": -0.6, "parting_C1–H2_Å": 2.5, "forming_H2–O12_Å": 0.98, "bonded": "C to 2 Rh (×3); C to 1 Rh (×2); O to 1 Rh; O to 2 Rh"}}, "at_the_top": {"bonds_to_the_slab_Å": {"C1–Rh(s)": [2.0, 2.0], "C3–Rh(s)": [2.23], "C5–Rh(s)": [2.31], "C7–Rh(s)": [2.06, 2.09], "C8–Rh(s)": [2.06, 2.18], "O11–Rh(s)": [2.15], "O12–Rh(s)": [1.97, 2.02]}, "own_bonds_Å": {"C1–H2": 1.36, "C1–C3": 1.45, "C3–C5": 1.44, "C5–C7": 1.47, "C7–C8": 1.46, "C8–C9": 1.44, "C9–O11": 1.26}, "bader_charge_e": -1.44, "bader_charges_e": {"C1": -0.38, "C3": -0.07, "C5": -0.07, "C7": -0.18, "C8": -0.24, "C9": 0.81, "O11": -1.05, "O12": -0.82}, "work_function_eV": {"clean": 5.15, "with_it": 4.74}, "d_band_centre_of_the_bonded_atoms_when_clean_eV": -1.76, "largest_move_of_a_slab_atom_Å": 0.31, "wavenumbers_cm-1": "1486i 126 184 210 260 268 280 306 339 346 368 382 439 458 509 518 568 622 702 765 856 879 917 1002 1046 1087 1166 1206 1232 1307 1327 1335 1426 2908 2999 3016", "structure_Å": "C1 0.00 0.00 0.57; H2 -1.03 0.85 0.83; C3 1.26 0.24 1.24; H4 1.26 1.00 2.03; C5 2.41 -0.63 1.21; H6 3.19 -0.42 1.95; C7 2.47 -1.93 0.52; C8 3.64 -2.79 0.52; C9 4.66 -2.88 1.55; H10 4.33 -2.99 2.60; O11 5.90 -2.87 1.35; O12 -2.06 1.55 0.66; Rh(s) 0.14 0.27 -1.41; Rh(s) -1.22 -1.50 0.04; Rh(s) 2.53 1.01 -0.42; Rh(s) 2.21 -1.46 -1.47; Rh(s) 0.85 -3.14 0.02; Rh(s) 4.31 -3.13 -1.41; Rh(s) 2.95 -4.80 0.05; Rh(s) 6.71 -2.34 -0.57; Rh(s) -1.92 2.02 -1.31; Rh(s) -3.38 0.22 0.02"}}, "run_times": ["a search for a fragment's poses with the learned potential PET-MAD (83 atoms): 768 s on 16 vCPUs (Intel Xeon).", "a search for a step's saddles with the learned potential PET-MAD (84 atoms): 2,241 s on 16 vCPUs (AMD EPYC).", "rev-vdW-DF2 search for a saddle and its ends in our DFT code, with the learned potential PET-MAD choosing the steps (84 atoms): 1,566 s on 16 vCPUs (Intel Xeon).", "rev-vdW-DF2 relaxation of a slab in our DFT code (72 atoms): 34 s on 16 vCPUs (AMD EPYC).", "rev-vdW-DF2 single point on a slab in our DFT code, with a search for lower electronic states, 3 runs (72 to 84 atoms): 25 to 486 s each on 16 vCPUs (AMD EPYC, Intel Xeon).", "r²SCAN+rVV10 single point on a slab in our DFT code, with a search for lower electronic states, 2 runs (72 to 84 atoms): 122 to 213 s each on 16 vCPUs (AMD EPYC).", "optB88-vdW single point on a slab in our DFT code, with a search for lower electronic states, 2 runs (72 to 84 atoms): 38 to 103 s each on 16 vCPUs (AMD EPYC, Intel Xeon).", "RPBE single point on a slab in our DFT code, with a search for lower electronic states, 2 runs (72 to 84 atoms): 29 to 54 s each on 16 vCPUs (AMD EPYC).", "searches for saddles and their ends with a learned potential, and not DFT (84 atoms): 19 s on one shared H100.", "rev-vdW-DF2 force constants of an adsorbate by finite differences in our DFT code, 2 runs (84 atoms): 514 to 724 s each on 16 vCPUs (AMD EPYC)."]}